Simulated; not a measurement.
{"material": "P6₃/mmc Hf(0001) on Fd-3m LaMg₂(111)", "family": "joints between two conductors", "design": {"substrate": "LaMg2", "film": "Hf", "fit": 1}, "method": "One abrupt interface between two stoichiometric slabs in vacuum, at 0 K, with the film strained to the substrate. Each crystal was relaxed beforehand in r²SCAN+rVV10 in VASP. The learned potential PET-MAD ranked its faces and endings, and with D3 chose the arrangement, and but for a ferromagnet set the film's thinning and inner displacements and each slab's far face, which DFT holds as they are. r²SCAN+rVV10 in our DFT code (PAW, 480 eV, dipole correction) relaxed up to 6 Å on each side of the interface, and the same atoms of each slab alone, for up to three pairs of endings. The values are those of the pair with the highest work of separation less what its two cuts cost in the potential.", "check_against_measurements": {"summary": "The works were compared with published values for 30 pairs. The 6 pairs of solid elements, whose values rest on estimated surface energies, were 0.27 J/m² off (root mean square), but the 24 of a metal on a carbide, nitride or boride, mostly measured as liquid drops and then raised by 28% (the median by which the solid metals' calculated surface energies exceed their liquids' measured surface tensions), were 1.3 J/m² too high on average, and their differences hardly beat predicting none (1.15 against 1.26 J/m²). The work functions of 41 faces, nearly all of elements, were 0.31 eV off, and 0.11 eV too low on average. Works between other compounds, and the distance, are unchecked. About a fifth of the library was added after this comparison: most of its magnets, ordered alloys and semimetals, every crystal of over 24 atoms, and those with Pr, Nd or a noble gas.", "properties": {"work of separation": {"bar": "missed, with an error in a change of 1.18 J/m², against a bar of 0.45 and 1.44 for predicting no change", "least_change_taken_as_resolved": "1.45 J/m²"}, "contact potential": {"bar": "missed, with an error in a change of 0.41 eV, against a bar of 0.30 and 0.82 for predicting no change", "least_change_taken_as_resolved": "0.45 eV"}}}, "known_limit": "Where a line on other endings gives only their values, their warnings weren't printed. Such an ending may have a field, charge in its bands, next to no gap or rearranged atoms, as about half of those in a test of junctions did.", "warnings": ["Nothing tests whether the two crystals would react, or whether this interface could be grown. Other faces, endings or oxygen contents can give very different values."], "substrate": {"formula": "LaMg2", "space_group": "Fd-3m", "lattice_lengths_A": [8.759, 8.759, 8.759], "face": "(111)", "cells_in_the_ending": 1, "outer_planes_before_relaxing": "La, Mg at 0.6 Å, La at 1.3 Å", "bare_work_function_eV": 3.12}, "film": {"formula": "Hf", "space_group": "P6_3/mmc", "lattice_lengths_A": [3.183, 3.183, 5.022], "face": "(0001)", "cells_in_the_ending": 1, "outer_planes_before_relaxing": "Hf, Hf at 2.5 Å", "bare_work_function_eV": 4.71}, "fit": "4 cells of Hf(0001) on 1 of LaMg₂(111), with [2-1-10] along [10-1], in 33.2 Å² and 38 atoms; the film is strained by −2.7% and −2.7% in the plane and +1.1% along its normal", "values": {"work_of_separation_J_per_m2": 2.55, "shortest_distance_across_A": 2.85, "contact_potential_eV": 1.6}, "standard_errors": {"contact_potential_eV": 0.36, "shortest_distance_across_A": 0.14}, "definitions": {"work_of_separation_J_per_m2": "The energy to part the interface into two relaxed slabs, with the film still strained.", "shortest_distance_across_A": "The shortest distance between an atom of the substrate and one of the film.", "contact_potential_eV": "The film's work function less the substrate's, on the bare faces that join.", "standard_errors": "Rough allowances for tied endings, a field in a slab or charge in r²SCAN's bands. They aren't statistical, and leave out the method's own error."}, "search": ["the learned potential PET-MAD, with D3's dispersion, relaxed 32 placings of 2 pairs of endings, and has a work of separation of 2.62 J/m² for this one", "LaMg₂ ends, before relaxing and in one cell of its face, in La, Mg at 0.6 Å, La at 1.3 Å", "Hf ends, before relaxing and in one cell of its face, in Hf, Hf at 2.5 Å"], "other_endings": ["in the same DFT with LaMg₂ ending in Mg₃, La at 1.9 Å, Mg at 2.5 Å, which ranks 0.01 J/m² behind: contact potential +0.87 eV and work of separation 2.55 J/m²", "another pair of endings ties with the first, in this ranking or in the potential's alone, so its values could have come first"], "bonding": "shortest distance across 2.85 Å (Hf–La, the film's atom first); contacts within 1.17 times their covalent radii and 0.7 Å of both atoms' shortest: Hf–La 12.0 per nm² at 2.85–3.63 Å, Hf–Mg 9.0 per nm² at 3.22–3.31 Å", "structure": {"cell_A": [[6.193, 0.0, 0.0], [-3.097, 5.364, 0.0], [0.0, 0.0, 40.32]], "symbols": "Mg Mg Mg La Mg La Mg Mg Mg La Mg La Mg Mg Mg La Mg La Hf Hf Hf Hf Hf Hf Hf Hf Hf Hf Hf Hf Hf Hf Hf Hf Hf Hf Hf Hf", "substrate_atoms": 18, "positions_from_the_learned_potential_A": [[1.53, 2.68, 7.45], [4.64, 2.68, 7.45], [-0.01, 5.35, 7.46], [3.08, 5.36, 9.24], [-0.01, 3.57, 9.9], [3.09, 1.79, 10.45], [-1.55, 4.47, 12.38], [1.55, 4.47, 12.38], [0.0, 1.79, 12.38], [3.1, 1.79, 14.27], [0.0, 0.0, 14.9], [-0.01, 3.58, 15.54], [4.62, 0.9, 17.36], [1.57, 0.9, 17.37], [3.09, 3.55, 17.37], [-0.01, 3.55, 19.55], [3.1, 1.76, 20.01], [6.18, 0.01, 20.21], [1.61, 2.5, 32.87], [3.16, 3.39, 30.41], [1.61, 2.5, 27.83], [3.15, 3.37, 25.28], [1.58, 2.52, 22.63], [4.7, 2.5, 32.87], [0.06, 3.39, 30.41], [4.71, 2.5, 27.83], [0.06, 3.4, 25.21], [4.72, 2.51, 22.64], [0.06, 5.18, 32.87], [4.71, 0.71, 30.41], [0.06, 5.18, 27.83], [4.69, 0.72, 25.28], [0.06, 5.22, 22.65], [3.16, 5.18, 32.87], [1.61, 0.71, 30.41], [3.16, 5.18, 27.83], [1.62, 0.72, 25.28], [3.17, 5.17, 22.98]], "relaxed_positions_A": [[1.53, 2.68, 7.45], [4.64, 2.68, 7.45], [-0.01, 5.35, 7.46], [3.08, 5.36, 9.24], [-0.01, 3.57, 9.9], [3.09, 1.79, 10.45], [-1.55, 4.47, 12.38], [1.55, 4.47, 12.38], [0.0, 1.79, 12.38], [3.1, 1.79, 14.27], [0.0, 0.0, 14.9], [0.0, 3.57, 15.57], [4.63, 0.9, 17.4], [1.58, 0.9, 17.4], [3.1, 3.53, 17.4], [-0.0, 3.54, 19.67], [3.1, 1.76, 20.08], [6.2, -0.02, 20.2], [1.58, 2.54, 32.98], [3.13, 3.44, 30.52], [1.58, 2.54, 27.94], [3.13, 3.4, 25.34], [1.57, 2.56, 22.8], [4.67, 2.54, 32.98], [0.03, 3.44, 30.52], [4.68, 2.54, 27.94], [0.03, 3.45, 25.31], [4.69, 2.55, 22.8], [0.03, 5.22, 32.98], [4.68, 0.75, 30.52], [0.03, 5.23, 27.94], [4.65, 0.78, 25.34], [0.04, 5.24, 22.8], [3.13, 5.22, 32.98], [1.58, 0.75, 30.52], [3.13, 5.23, 27.94], [1.61, 0.78, 25.34], [3.13, 5.22, 23.04]], "largest_force_eV_per_A": 0.052}, "run_times": ["structure search with the learned potential PET-MAD and D3 (38 atoms): 61 s on 16 vCPUs (AMD EPYC).", "r²SCAN+rVV10 relaxation of a slab in our DFT code, 5 runs (18 to 38 atoms): 42 to 166 s each on 16 vCPUs (AMD EPYC, Intel Xeon).", "r²SCAN+rVV10 single point of a slab in our DFT code, 5 runs (18 to 38 atoms): 14 to 101 s each on 16 vCPUs (AMD EPYC, Intel Xeon)."]}